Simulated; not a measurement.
{"formula": "SnIrS", "space_group": "P2_1/c", "property": "Mössbauer parameters", "of": {"nucleus": "193Ir"}, "method": {"name": "r²SCAN", "program": "our DFT code", "known_error": "These runs use's own PAW data, which differ from the ground state's."}, "notes": ["Spin–orbit coupling is left out, which can move the gradients at and beside Sn and Ir. In our tests it moved some heavy elements' by next to nothing, and Bi's in Bi₂Se₃ by over half."], "caution": "The crystal's structure or ground state is in some doubt; see the notes after the results.", "structure": {"cell": {"a": 6.211, "b": 6.248, "c": 6.449, "beta": 114.25}, "sites": [["Sn", "4e", 0.1676, 0.1368, 0.3192], ["Ir", "4e", 0.2527, 0.5135, 0.2148], ["S", "4e", 0.3457, 0.6226, 0.6179]], "relaxed_in": "r²SCAN", "starting_structure": "a guess, made by putting other elements into a known structure and scaling its cell"}, "values": {"sites": {"Ir": {"isomer_shift_mm_per_s": -1.05, "quadrupole_splitting_mm_per_s": 2.79, "Vzz_1e21_V_per_m2": 17.7, "asymmetry": 0.35, "Vzz_axis": "at 40° to its shortest bond (to S)"}}}, "ground_state": {"method": "r²SCAN", "program": "our DFT code", "energy_above_hull_meV_per_atom": 110, "magnetic_order": "none"}, "repeats": [{"of": "a Mössbauer calculation", "report": ["Mössbauer parameters of ¹⁹³Ir, by VASP in r²SCAN, for the crystal at rest and without moments. Every atom is held where it was in our DFT code's calculation of the quadrupole splitting.", "Ir: quadrupole splitting +2.50 mm/s, from Vzz = +15.7 at 41° to its shortest bond (to S) and η = 0.42.", "Vzz is in 10²¹ V/m², and the splitting is for Q = +751 mb.", "Spin–orbit coupling is left out, which can move the gradients at and beside Sn and Ir.", "By ABINIT in r²SCAN, with every atom held where it was in our DFT code's calculation, the isomer shift of ¹⁹³Ir is −0.98 mm/s at Ir. ABINIT freezes the core electrons, so it has a straight-line calibration of its own, which misses 7 measured sites by 0.18 mm/s on average.", "ABINIT's shift is for our DFT code's structure, and comes from a line of its own, fitted to nearly the same measured crystals. The number of sites follows from the structure, which the repeat holds, so it isn't checked.", "In our repeats of about 150 crystals, VASP's gradients of over 10²¹ V/m² at Os to Hg differed in size from those of our DFT code by a median 19%, and were the larger four times in five."]}], "notes_on_the_results": {"notes": ["The parameters are for atoms at rest. Velocities are for the γ ray of 73 keV. The splitting has the sign of eQVzz, for the ground level's tabulated quadrupole moment Q of +751 mb (Stone, IAEA, INDC(NDS)-0833, 2021).", "By Löwdin's projections in our DFT code, Ir's d orbitals hold 8.09 electrons, and dxy + dx²−y² − (dxz + dyz)/2 − dz² is +0.11, with z along the axis of Vzz. These counts move charge from anions to cations, so they compare only between sites with like neighbours, and to about 0.03 electron. A positive imbalance makes Vzz more positive, but uneven p orbitals, which aren't counted, often outweigh it.", "The isomer shift is against Ir metal, from the density at the nucleus by a straight line that is fitted to the measured shifts of 7 sites. So few sites make the known error itself unsure, and five of them are complex ions, which we calculated in salts of our own choice.", "The remaining notes are on the crystal's structure and ground state.", "The crystal lies 110 meV per atom above another structure of this formula, one from our own calculations in space group P2_1/c too but with its atoms arranged differently.", "In r²SCAN, a gap as narrow as this crystal's is often half the real one, or less."]}, "run_times": {"this_property": ["Our DFT code, r²SCAN single point with electric field gradients (12 atoms, 180 k-points): 42 s on 4 vCPUs (Intel Xeon).", "Our DFT code, r²SCAN single point (12 atoms, 180 k-points): 28 s on 4 vCPUs (AMD EPYC).", "Together these used 4.7 vCPU-minutes."]}}